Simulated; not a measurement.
{"formula": "ZrRuAl", "space_group": "Cmcm", "property": "plasma frequency and Fermi velocity", "method": {"name": "r²SCAN", "program": "The DFT code and BoltzTraP2 26.3.1", "known_error": "In our tests on 28 metals, its plasma frequencies missed the measured ones by 13% in the median and were mostly too high, most of all in the magnets Fe and FeSn, at 1.7 and 2.6 times the measured."}, "notes": ["BoltzTraP2 interpolated the bands from 333 irreducible k-points. The sums over the Fermi surface are at 300 K, without spin–orbit coupling. The plasma frequency is Drude's, unscreened. All electrons are taken to have one mean free path λ, which isn't calculated. Correlations that make electrons heavier are left out."], "values": {"plasma_frequency_eV": 4.73, "rms_fermi_velocity_1e5_m_per_s": 5.27, "resistivity_times_mean_free_path_1e-16_ohm_m2": 12.5, "lowest_plasma_frequency_eV": 3.82, "highest_plasma_frequency_eV": 5.78, "resistivity_times_mean_free_path_along_best_axis_1e-16_ohm_m2": 9.48, "resistivity_times_mean_free_path_along_worst_axis_1e-16_ohm_m2": 18.3}, "structure": {"cell": {"a": 4.1, "b": 9.342, "c": 5.371}, "sites": [["Zr", "4c", 0, 0.2858, 0.25], ["Ru", "4c", 0, 0.5904, 0.25], ["Al", "4a", 0, 0, 0]], "relaxed_in": "r²SCAN", "starting_structure": "a calculated one from the Alexandria database"}, "ground_state": {"method": "r²SCAN", "program": "dft", "energy_above_hull_meV_per_atom": 65, "magnetic_order": "none"}, "notes_on_the_results": {"notes": ["The plasma frequency is 5.78 eV along a, 4.39 along c and 3.82 along b, with a root mean square of 4.73. On their own k-mesh, these sums have 0.53 states per eV and atom at the Fermi level.", "The resistivity times λ is 9.48 × 10⁻¹⁶ Ω m² along a, 12.4 along c and 18.3 along b, with a harmonic mean of 12.5."]}, "run_times": {"this_property": ["r²SCAN single point with band energies (6 atoms, 480 k-points, bands at 136 k-points): 14 s on 4 vCPUs (AMD EPYC).", "r²SCAN single point with band energies, 2 runs (6 atoms, 480 k-points): 5 s (bands at 333 k-points) and 8 s (bands at 320 k-points) on 16 vCPUs (AMD EPYC).", "BoltzTraP2, band interpolation and Boltzmann transport, 2 runs (6 atoms, 5 bands): 6 s (136 irreducible k-points) and 7 s (333 irreducible k-points) on 4 vCPUs (AMD EPYC).", "Together these used 5.3 vCPU-minutes."]}}